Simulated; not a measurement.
{"title": "Selective deposition: binding and first reactions of EtOH [ethanol] on bare C54-TiSi₂(001)", "notation": "A star marks what is bound to the surface.", "series": [{"series": "Selective deposition: EtOH [ethanol] on each surface", "what_changes": "the surface"}, {"series": "Selective deposition: each inhibitor on bare C54-TiSi₂(001)", "what_changes": "the inhibitor"}], "method": {"slab": "The slab was cut from the bulk crystal, with 4 atomic layers. The lowest 2 are held at the bulk's places. For this record DFT relaxed all but the 48 held atoms of the slab's 96 (Ti₃₂Si₆₄), in a periodic cell of 12.55 by 12.62 Å at 98° (1.57 nm²) that is 25 Å high.", "dft": "Plane-wave PAW DFT, with a cutoff of 540 eV (around which the plane waves fade out), a 3×3 mesh of k-points centred on Γ, Gaussian smearing of 0.2 eV and a dipole correction. Each gas is one molecule in a box, at the same cutoff. Structures were converged on r²SCAN+rVV10's own forces, to 0.03 eV/Å unless a doubt says otherwise, by our optimiser, in which a learned potential only chooses the next point. Each energy is then a single point with a search for lower electronic states, magnetic ones included. The values in optB88-vdW, rev-vdW-DF2 and RPBE are such single points on r²SCAN+rVV10's structures, and not those methods' own minima or saddles. RPBE has no dispersion term, so can put a state that dispersion binds, as it does a large adsorbed molecule, far too high.", "search_for_poses": "Poses of the whole molecule were proposed by the learned potential PET-MAD-S 1.6.0 and another learned potential, from 240 starts and by brief heating. DFT relaxed 7 of the lowest. The bound state is the lowest that stayed whole, of those and of the reactions' own starts, and a lower one may exist.", "search_for_reactions": "The sorts of reaction were chosen by rule, from the molecule's groups and the face's sites. Each was searched with the potential PET-MAD (PET-MAD-S 1.6, learned from r²SCAN without spin), with D3(BJ) added, from many docked starts at a few sites of each kind and from the lowest poses, by climbing from half-made bonds and by driving them. DFT followed the likeliest paths of the likeliest sorts, going by their tops and by how firmly their products are held. A product is its own path's, and a lower one may lie at another site. A saddle has a negative curvature in DFT, and was followed down on both sides. No barrier was searched for between the gas, the bound state and a path's own start. A lower path, or another reaction altogether, may exist.", "warnings": "The optimiser's points go through the program's interface for dynamics, which can warn of a trajectory's energy whenever the search jumps to an unrelated structure. A real change of electronic state at a given structure shows against its single point, and is then listed as a doubt.", "states": "All of these are r²SCAN+rVV10's, unless a key names another method. An atom's number is its place in the cell, and a bonded neighbour is any atom within about 1.3 times the sum of the covalent radii, which at a saddle can be a mere contact. Energies count from the surface before the step, with any arriving gas far away. An imaginary wavenumber is from DFT's curvature along a direction that the optimiser's model gave, so its size is a lower limit. Where a molecule has no bound empty level, its LUMO is a state of its box. A d band's centre is taken from 10 eV below the Fermi level to 5 eV above. The dipole is the whole cell's, and is positive where its positive end is on top. Lists of vibrations hold the other atoms still, and so can give a smaller imaginary one. Positions are those of the molecule and the atoms that hold it, with the vacuum along +z."}, "known_errors": ["This method's transition states missed our check against measurements: r²SCAN+rVV10 put 18 of 19, mostly of small molecules on silicon and metals, lower against the gas than experiments do, and was off by 0.38 eV on average (76% of their mean size, or 3.7 decades in a rate at 250 °C), and rev-vdW-DF2 by 0.30 eV (59%). A second check judged r²SCAN+rVV10's mean errors by pass marks that we fixed beforehand. Its measurements are mostly of small molecules, and its desorptions mostly of weakly bound ones, near 200 K. The 55 free-energy barriers to desorption from metals were 22% off, mostly too high, which passes, but is no better than guessing one value for all (rev-vdW-DF2 was 30% off, mostly too low, and misses). Without Au and Ag r²SCAN+rVV10's error is 32%, which would miss. The 31 on bare oxides and graphite were 18% off, which passes (rev-vdW-DF2 was 29% off, and misses). The 20 prefactors of desorption were 1.5 decades off, mostly too high, which only just passes, but is no better than guessing one value for all. The 16 free-energy barriers to a first reaction on metals were 26% off, mostly too low, which misses (rev-vdW-DF2 was 26% off, mostly too low, and misses). The 14 free-energy barriers to a layer's decomposition on metals were 51% off, mostly too high, which misses, and is no better than guessing one value for all (rev-vdW-DF2 was 50% off, and misses). The worst was four times too high, in a perfect layer that left its fragments no free site, and 3 more layers gave no value. The 10 chances that a precursor reacts at a collision were 4.2 decades off, too high in 8, which misses, and is no better than guessing one value for all (rev-vdW-DF2 was 4.0 decades off, too high in 8, and misses). About half of those references are our estimates from the dose that saturates a face, whereas the calculation is for its best site. The 12 chances that H₂ or CH₄ reacts at a collision with a metal were 1.6 decades off, too high in 12, which passes (rev-vdW-DF2 was 1.0 decades off, too high in 10, and passes). The 43 full layers' densities were 27% off, which misses. On metals the outcome was right for 42 of 43 molecules that react on heating, and 18 of 27 that leave whole, which misses. Another 5 of its slowest cases hadn't ended. No rate was checked for a precursor of Mo, Ru or Hf, on a native oxide, or for any precursor on a layer.", "In r²SCAN+rVV10, 39 bound states moved by 0.02 eV on average (1% of the binding), and by 0.2 eV at most. The tops of 34 fastest reactions moved by 0.11 eV (11% of the barrier): four were lower by 0.1 to 0.5 eV, and three were higher, the worst by 0.8 and 1.2 eV. Once a slower reaction's top fell by 0.5 eV, which made it the fastest. Both searches share their potentials and their rules for sites, so they can miss the same path.", "Outside the rates, energies are electronic ones, extrapolated to no smearing, with no zero-point, thermal or entropy terms and no spin–orbit coupling. They hold for this slab and coverage, and the slab's size wasn't varied for this case.", "The face is one ideal slab, without steps, defects or impurities other than any that its description names, and it carries one such molecule in each cell.", "These are calculated steps on ideal slabs, and no forecast of whether or where a film grows, even where the methods agree. A rule that we built on such steps called 22 of 50 published cases of selective deposition rightly (44%), where always saying “no selectivity” gets 25.", "The TiSi₂(001) slab isn't in its lowest form. The values here count from the slab as it was prepared, unless they say otherwise. We didn't test whether a state has taken a lower form."], "binding": {"value": {"quantity": "adsorption energy, which is negative where it binds. With its sign turned it's the barrier to desorption, if none lies in the way of adsorption", "eV": {"r²SCAN+rVV10": -1.24, "optB88-vdW": -1.2, "rev-vdW-DF2": -1.15, "RPBE": -0.49}, "agreement": "The slab's 3 methods with dispersion agree on the sign, and span 0.09 eV, or 7% of r²SCAN+rVV10's value. RPBE, without dispersion, has the same sign as r²SCAN+rVV10."}, "relaxed_poses_above_the_lowest_in_r²SCAN+rVV10_eV": "0.00, 0.01, 0.01, 0.01, 0.03, 0.04, 0.06. These are the relaxations' own energies, before any search for a lower magnetic state.", "held_by": "1 bond between its O and the face's Ti", "shortest_distances_Å": {"its O to the face's Ti": 2.13}, "states": {"the surface alone": {"bonded_neighbours_Å": {"Ti77": "8 Si at 2.51 to 2.86"}, "bader_charges_e": {"Ti77": 1.23}, "work_function_eV": 3.84, "d_band_centres_from_the_fermi_level_eV": {"Ti77": 0.67}, "dipole_e_Å": 0.05}, "the free molecule": {"bonded_neighbours_Å": {"O99": "H105 0.96, C98 1.43", "H105": "O99 0.96"}, "bader_charges_e": {"O99": -1.11, "H105": 0.56}, "homo_lumo_gap_eV": {"r²SCAN+rVV10": 6.35}}, "the bound molecule": {"bonded_neighbours_Å": {"Ti77": "O99 2.13, 8 Si at 2.59 to 2.89", "O99": "H105 0.97, C98 1.45, Ti77 2.13", "H105": "O99 0.97"}, "bader_charges_e": {"Ti77": 1.36, "O99": -1.2, "H105": 0.6, "sum over the atoms from the gas": -0.01}, "work_function_eV": 3.24, "dipole_e_Å": 0.57}}, "vibrations": {"method": "r²SCAN+rVV10, harmonic, with imaginary wavenumbers written as negative", "moving_atoms": "C2H6O", "zero_point_energy_less_the_reactants_eV": 0.03, "wavenumbers_per_cm": [3724, 3106, 3099, 3074, 3025, 3015, 1500, 1479, 1477, 1406, 1388, 1344, 1257, 1130, 1062, 1031, 876, 799, 443, 301, 284, 224, 161, 100, 71, 46, 19]}, "positions_Å": "Ti77 5.00 3.87 12.51; C97 6.44 2.68 16.24; C98 5.98 4.00 15.68; O99 4.98 3.81 14.65; H100 6.86 2.06 15.46; H101 5.62 2.14 16.72; H102 7.21 2.86 17.00; H103 5.55 4.65 16.44; H104 6.78 4.54 15.18; H105 4.25 3.25 14.96"}, "reactions": [{"sort": "scission of its O–H bond", "equation": "EtOH → OEt* + H*, by O–H scission", "reacting_bonds": {"where_the_path's_search_began": "with the molecule's H brought to a Si atom bonded to two Si and four Ti, and its O to a Ti atom bonded to eight Si and two Ti", "bonds_to_break": ["O99–H105"], "pairs_that_the_search_drew_together": ["H105–Si81", "O99–Ti77"]}, "outcome": "One saddle was found on the path. DFT relaxed another start to a lower form of the product than the path's end, and that gives the reaction energy. No way to it was joined.", "values": [{"quantity": "barrier, from the bound molecule to the highest saddle", "eV": {"r²SCAN+rVV10": 0.54, "optB88-vdW": 0.5, "rev-vdW-DF2": 0.48, "RPBE": 0.55}, "agreement": "The slab's 3 methods with dispersion span 0.06 eV, or 11% of r²SCAN+rVV10's value."}, {"quantity": "energy of the highest saddle, from the reactants apart", "eV": {"r²SCAN+rVV10": -0.7, "optB88-vdW": -0.7, "rev-vdW-DF2": -0.67, "RPBE": 0.05}, "agreement": "The slab's 3 methods with dispersion agree on the sign, and span 0.03 eV, or 4% of r²SCAN+rVV10's value. RPBE, without dispersion, has the opposite sign to r²SCAN+rVV10."}, {"quantity": "reaction energy with all the products on the surface, from the reactants apart", "eV": {"r²SCAN+rVV10": -2.07, "optB88-vdW": -2.08, "rev-vdW-DF2": -2.02, "RPBE": -1.28}, "agreement": "The slab's 3 methods with dispersion agree on the sign, and span 0.06 eV, or 3% of r²SCAN+rVV10's value. RPBE, without dispersion, has the same sign as r²SCAN+rVV10."}], "states": [{"state": "the path's start", "is": "a minimum", "energy_eV": -1.21, "lengths_Å": {"O99–H105": 0.97, "H105–Si81": 3.79, "O99–Ti77": 2.13}, "bonded_neighbours_Å": {"Ti77": "O99 2.13, 8 Si at 2.56 to 2.95", "Si81": "Ti49 2.54, Ti77 2.72, Ti73 2.78, Ti74 2.78, Si93 2.55, Si58 2.57, Si90 2.68, Si94 2.90", "O99": "H105 0.97, C98 1.45, Ti77 2.13", "H105": "O99 0.97"}, "bader_charges_e": {"Ti77": 1.36, "Si81": -0.57, "O99": -1.2, "H105": 0.6, "sum over the atoms from the gas": 0.0}, "work_function_eV": 3.23, "dipole_e_Å": 0.58}, {"state": "the saddle", "is": "a saddle", "energy_eV": -0.7, "lengths_Å": {"O99–H105": 1.3, "H105–Si81": 1.86, "O99–Ti77": 1.97}, "imaginary_wavenumber_per_cm": 1364, "bonded_neighbours_Å": {"Ti77": "O99 1.97, H105 2.01, 8 Si at 2.60 to 2.94", "Si81": "H105 1.86, Ti49 2.59, Ti77 2.72, Ti73 2.76, Ti74 2.86, Si90 2.63, Si93 2.65, Si58 2.67", "O99": "C98 1.42, Ti77 1.97", "H105": "Si81 1.86, Ti77 2.01"}, "bader_charges_e": {"Ti77": 1.43, "Si81": -0.47, "O99": -1.14, "H105": 0.12, "sum over the atoms from the gas": -0.44}, "work_function_eV": 3.63, "dipole_e_Å": 0.22}, {"state": "the path's end", "is": "a minimum", "energy_eV": -1.97, "lengths_Å": {"O99–H105": 2.79, "H105–Si81": 1.52, "O99–Ti77": 1.79}, "bonded_neighbours_Å": {"Ti77": "O99 1.79, 8 Si at 2.66 to 3.00", "Si81": "H105 1.52, Si90 2.53, Si58 2.68, Si94 2.70, Ti74 2.67, Ti49 2.68, Ti73 2.87, Ti77 2.96", "O99": "C98 1.39, Ti77 1.79", "H105": "Si81 1.52"}, "bader_charges_e": {"Ti77": 1.51, "Si81": 0.2, "O99": -1.18, "H105": -0.69, "sum over the atoms from the gas": -1.24}, "work_function_eV": 3.66, "dipole_e_Å": 0.19, "other_bonds_since_the_reactants": "Si81–Si93 parted"}, {"state": "the products together on the surface", "bonded_neighbours_Å": {"Ti77": "O99 1.79, 8 Si at 2.66 to 3.02", "Si81": "Si58 2.39, Si94 2.65, Si90 2.69, Ti49 2.53, Ti74 2.56, Ti77 2.79, Ti73 2.92", "O99": "C98 1.40, Ti77 1.79", "H105": "Si93 1.65, Ti73 1.98"}, "bader_charges_e": {"Ti77": 1.52, "Si81": -0.54, "O99": -1.18, "H105": -0.69}, "work_function_eV": 3.67, "dipole_e_Å": 0.19}], "vibrations_at_its_top": {"method": "r²SCAN+rVV10, harmonic, with imaginary wavenumbers written as negative", "moving_atoms": "C2H6OSiTi", "zero_point_energy_less_the_reactants_eV": -0.15, "wavenumbers_per_cm": [3106, 3097, 3019, 3017, 2962, 1503, 1484, 1472, 1402, 1382, 1301, 1298, 1169, 1106, 1056, 916, 835, 803, 510, 412, 305, 267, 221, 220, 177, 164, 140, 124, 116, 65, 54, 22, -1366]}, "positions_Å": {"the saddle": "Ti77 4.95 3.87 12.55; Si81 3.03 1.94 12.55; C97 5.07 5.28 16.22; C98 4.14 4.26 15.62; O99 4.76 3.64 14.50; H100 5.31 6.06 15.49; H101 6.01 4.80 16.53; H102 4.61 5.74 17.09; H103 3.89 3.47 16.34; H104 3.20 4.73 15.30; H105 3.90 2.85 13.93", "the products together on the surface": "Ti49 2.68 3.13 10.34; Si58 3.57 0.52 10.24; Ti73 0.44 2.35 12.40; Ti74 4.01 -0.78 12.39; Ti77 4.98 3.87 12.60; Si81 3.28 1.67 12.32; Si90 1.25 -0.10 12.39; Si93 2.02 4.46 12.45; Si94 5.88 1.18 12.45; C97 4.10 2.45 16.15; C98 4.67 3.80 15.75; O99 4.93 3.85 14.38; H100 4.80 1.66 15.90; H101 3.16 2.27 15.62; H102 3.91 2.42 17.22; H103 3.96 4.61 16.00; H104 5.60 4.00 16.30; H105 1.54 3.42 13.65"}, "notes_on_the_results": {"doubts": ["By the path's end, Si81–Si93 parted too. The energies include that."]}}, {"sort": "scission of one of its C–H bonds", "equation": "EtOH → C₂H₅O* + H*, by C–H scission, with further changes of bonds", "reacting_bonds": {"where_the_path's_search_began": "at a C bonded to one C, two H and one O, over one Ti atom", "bonds_to_break": ["C98–H103"], "pairs_that_the_search_drew_together": ["H103–Ti77", "C98–Ti77"]}, "outcome": "One saddle was found on the path.", "doubts": ["Some of these results are doubtful; see the notes after them."], "values": [{"quantity": "barrier, from the bound molecule to the highest saddle", "eV": {"r²SCAN+rVV10": 1.33, "optB88-vdW": 1.35, "rev-vdW-DF2": 1.27, "RPBE": 1.48}, "agreement": "The slab's 3 methods with dispersion span 0.08 eV, or 6% of r²SCAN+rVV10's value."}, {"quantity": "energy of the highest saddle, from the reactants apart", "eV": {"r²SCAN+rVV10": 0.09, "optB88-vdW": 0.15, "rev-vdW-DF2": 0.12, "RPBE": 0.98}, "agreement": "The slab's 3 methods with dispersion agree on the sign, and span 0.06 eV, about a value near zero. RPBE, without dispersion, has the same sign as r²SCAN+rVV10."}, {"quantity": "reaction energy with all the products on the surface, from the reactants apart", "eV": {"r²SCAN+rVV10": -0.27, "optB88-vdW": -0.24, "rev-vdW-DF2": -0.1, "RPBE": 0.82}, "agreement": "The slab's 3 methods with dispersion agree on the sign, and span 0.17 eV, or 63% of r²SCAN+rVV10's value. RPBE, without dispersion, has the opposite sign to r²SCAN+rVV10."}], "states": [{"state": "the saddle", "is": "a saddle", "energy_eV": 0.09, "lengths_Å": {"C98–H103": 1.61, "H103–Ti77": 1.81, "C98–Ti77": 2.23}, "imaginary_wavenumber_per_cm": 751, "bonded_neighbours_Å": {"Ti77": "H103 1.81, O99 2.22, C98 2.23, Si81 2.63, Si70 2.65, Si87 2.71, Si61 2.74, Si94 2.84, Si85 2.93, Si93 2.93", "C98": "H104 1.09, O99 1.44, C97 1.50, Ti77 2.23", "H103": "Si81 1.79, Ti77 1.81"}, "bader_charges_e": {"Ti77": 1.41, "C98": 0.23, "H103": -0.31, "sum over the atoms from the gas": -0.55}, "work_function_eV": 3.51, "dipole_e_Å": 0.33, "other_bonds_since_the_reactants": "Ti77–O99 and Si81–H103 formed"}, {"state": "the path's end", "is": "a minimum", "energy_eV": -0.27, "lengths_Å": {"C98–H103": 2.22, "H103–Ti77": 1.88, "C98–Ti77": 2.12}, "bonded_neighbours_Å": {"Ti77": "H103 1.88, C98 2.12, O99 2.21, Si81 2.66, Si70 2.73, Si87 2.77, Si93 2.77, Si61 2.77, Si94 2.81, Si85 2.98", "C98": "H104 1.09, O99 1.44, C97 1.50, Ti77 2.12", "H103": "Si81 1.61, Ti77 1.88"}, "bader_charges_e": {"Ti77": 1.47, "C98": 0.15, "H103": -0.65, "sum over the atoms from the gas": -1.02}, "work_function_eV": 3.78, "dipole_e_Å": 0.09, "other_bonds_since_the_reactants": "Ti52–Si91, Si59–Si91, Ti77–O99 and Si81–H103 formed, and Si59–Si84, Ti75–Si84, Ti77–Si91, Si81–Si93 and Si87–Si91 parted"}], "notes_on_the_results": {"doubts": ["By the path's end, Si59–Si84, Ti75–Si84, Si81–Si93 and Si87–Si91 parted too. The energies include that."]}}], "rates": {"about": "Rates are by transition-state theory, from each named method's energies on r²SCAN+rVV10's structures, with a value for each temperature. The spread is the range of the methods' logarithms. rev-vdW-DF2 and optB88-vdW are close kin, so their agreement shows little. Gases are ideal, with their translation, rigid rotation, symmetry number and spin. Calculated vibrations are r²SCAN+rVV10's harmonic ones, of the whole molecule and of the surface's light atoms that it engages. A small imaginary one counts as real, and any under 50 cm⁻¹ is raised to that. Estimated vibrations come from a rule of ours, which turns a gas's rigid motions into soft vibrations and is fitted to calculated ones, so their prefactors are only typical ones. On 919 calculated states, most of them outside that fit, it misses the free energy's thermal part by 12% on average (about 13-fold in a rate at 280 °C), and by far more with bulky ligands, so it's shifted to match a like calculated state where there is one. Every site is taken to cover 0.2 nm², to match the calculated one, to ignore its neighbours and to trap each molecule that strikes it while it's empty. Desorption follows from that by detailed balance. “At once” marks a constant over kT/h, about 10¹³ s⁻¹, where this theory fails and no spread is given. A reaction's rate is how fast an unreacted site is converted for good, if that were its only reaction. A product can fall back until its by-product leaves, or until a further step uses it up, which is assumed to take a second. Only the time that a site spends unreacted is counted, so a rate can exceed that step's. An H atom that splits off an arriving molecule on a metal is assumed not to return. The rate includes the wait for a molecule, so it can't exceed the collisions, and methods that all reach that limit may still differ on the barrier. Tunnelling, other conformers and a weakly bound molecule's free gliding are left out, so the spread isn't the whole error. These are single steps on an ideal face, and not rates of growth.", "celsius": [150, 250, 350, 450], "gas_pressure_Pa": 10, "log10_collisions_with_a_site_per_second": [4.6, 4.5, 4.5, 4.5], "the_whole_molecule": {"vibrations": "calculated", "entropy_of_adsorption_J_per_mol_K_at_250_C_and_1_bar": -152, "desorption": {"log10_prefactor_per_second_at_250_C": 16.2, "arrhenius_activation_energy_eV_at_250_C": {"r²SCAN+rVV10": 1.13, "rev-vdW-DF2": 1.04, "optB88-vdW": 1.09}, "log10_rate_constant_per_second": {"r²SCAN+rVV10": [2.7, 5.3, 7.1, 8.3], "rev-vdW-DF2": [3.8, 6.2, 7.8, 8.9], "optB88-vdW": [3.2, 5.7, 7.4, 8.6], "spread": [1.1, 0.9, 0.7, 0.6]}}, "log10_share_of_sites_taken_if_it_did_not_react": {"r²SCAN+rVV10": [0.0, -0.9, -2.6, -3.8], "rev-vdW-DF2": [-0.1, -1.7, -3.3, -4.5], "optB88-vdW": [0.0, -1.2, -2.9, -4.1], "spread": [0.1, 0.8, 0.7, 0.7]}}, "reactions": [{"equation": "EtOH → OEt* + H*, by O–H scission", "note": "By r²SCAN+rVV10 at 450 °C its H could return within a second, so its rate holds only if that H is carried off.", "vibrations": "calculated", "over_its_transition_state_from_the_bound_molecule": {"log10_prefactor_per_second_at_250_C": 12.9, "arrhenius_activation_energy_eV_at_250_C": {"r²SCAN+rVV10": 0.37, "rev-vdW-DF2": 0.32, "optB88-vdW": 0.34}, "log10_rate_constant_per_second": {"r²SCAN+rVV10": [8.5, 9.3, 9.9, 10.3], "rev-vdW-DF2": [9.1, 9.8, 10.3, 10.7], "optB88-vdW": [8.9, 9.7, 10.2, 10.6], "spread": [0.6, 0.5, 0.4, 0.4]}}, "log10_reverse_rate_constant_per_second": {"r²SCAN+rVV10": [-2.6, 0.5, 2.6, 4.1], "rev-vdW-DF2": [-2.4, 0.6, 2.7, 4.2], "optB88-vdW": [-2.8, 0.3, 2.5, 4.0], "spread": [0.4, 0.3, 0.2, 0.2]}, "log10_chance_that_a_colliding_molecule_reacts_before_it_leaves": {"r²SCAN+rVV10": [0.0, 0.0, 0.0, 0.0], "rev-vdW-DF2": [0.0, 0.0, 0.0, 0.0], "optB88-vdW": [0.0, 0.0, 0.0, 0.0], "spread": [0.0, 0.0, 0.0, 0.0]}, "log10_rate_per_site_per_second_if_it_were_the_only_reaction": {"r²SCAN+rVV10": [4.6, 4.5, 4.5, 4.5], "rev-vdW-DF2": [4.6, 4.5, 4.5, 4.5], "optB88-vdW": [4.6, 4.5, 4.5, 4.5], "spread": [0.0, 0.0, 0.0, 0.0]}}, {"equation": "EtOH → C₂H₅O* + H*, by C–H scission, with further changes of bonds", "note": "By r²SCAN+rVV10 at 150 °C its H could return within a second, so its rate holds only if that H is carried off.", "vibrations": "calculated and estimated", "over_its_transition_state_from_the_bound_molecule": {"log10_prefactor_per_second_at_250_C": 12.9, "log10_rate_constant_per_second": {"r²SCAN+rVV10": [-1.0, 1.6, 3.5, 4.8], "rev-vdW-DF2": [-0.3, 2.2, 4.0, 5.2], "optB88-vdW": [-1.2, 1.5, 3.3, 4.7], "spread": [0.9, 0.7, 0.7, 0.5]}}, "log10_rate_per_site_per_second_if_it_were_the_only_reaction": {"r²SCAN+rVV10": [-1.0, 0.8, 0.9, 0.9], "rev-vdW-DF2": [-0.3, 0.5, 0.6, 0.7], "optB88-vdW": [-1.2, 0.3, 0.4, 0.5], "spread": [0.9, 0.5, 0.5, 0.4]}}]}, "notes_on_the_results": {"doubts": ["This four-layer slab takes a slight (2×1) distortion, which is calculated and not a measured one."]}, "run_times": ["placing of the adsorbate's starts, by geometry alone: 4 s on 4 vCPUs (Intel Xeon).", "relaxations with a learned potential, and not DFT, 2 runs (105 atoms): 3 to 25 s each on one shared H100.", "anneals by molecular dynamics, and relaxations with a learned potential, and not DFT, 3 runs (105 atoms): 27 to 37 s each on one shared H100.", "search for poses with the learned potential PET-MAD-S 1.6.0 and D3 (105 atoms): 1,098 s on 16 vCPUs (AMD EPYC).", "r²SCAN+rVV10 relaxation, with the learned potential PET-MAD choosing the steps, 10 runs (96 to 105 atoms): 130 to 545 s each on 16 vCPUs (AMD EPYC, Intel Xeon).", "r²SCAN+rVV10 single point, with a search for lower electronic states, 10 runs (96 to 105 atoms): 774 to 4,036 s each on 16 vCPUs (AMD EPYC, Intel Xeon).", "r²SCAN+rVV10 relaxation of a molecule in the DFT code, with the learned potential PET-MAD choosing the steps (9 atoms): 25 s on 8 vCPUs (AMD EPYC).", "r²SCAN+rVV10 single point of a molecule in the DFT code, with a search for lower electronic states (9 atoms): 20 s on 8 vCPUs (AMD EPYC).", "search for the step's paths with the learned potential PET-MAD and D3(BJ), 2 runs (105 atoms): 1,850 to 2,200 s each on 32 vCPUs (AMD EPYC, Intel Xeon).", "r²SCAN+rVV10 search for saddles and their ends in the DFT code, with the learned potential PET-MAD choosing the steps, 2 runs (105 atoms): 8,407 to 12,778 s each on 32 vCPUs (Intel Xeon).", "rev-vdW-DF2 single point of a molecule in the DFT code, with a search for lower electronic states (9 atoms): 15 s on 8 vCPUs (AMD EPYC).", "optB88-vdW single point of a molecule in the DFT code, with a search for lower electronic states (9 atoms): 16 s on 8 vCPUs (AMD EPYC).", "RPBE single point of a molecule in the DFT code, with a search for lower electronic states (9 atoms): 8 s on 8 vCPUs (AMD EPYC).", "rev-vdW-DF2 single point, with a search for lower electronic states, 3 runs (96 to 105 atoms): 243 to 909 s each on 16 vCPUs (AMD EPYC, Intel Xeon).", "optB88-vdW single point, with a search for lower electronic states, 3 runs (96 to 105 atoms): 268 to 492 s each on 16 vCPUs (AMD EPYC, Intel Xeon).", "RPBE single point, with a search for lower electronic states, 3 runs (96 to 105 atoms): 242 to 501 s each on 16 vCPUs (AMD EPYC, Intel Xeon).", "rev-vdW-DF2 single points on 3 structures in the DFT code, with a search for lower electronic states, 2 runs (105 atoms): 1,169 to 1,535 s each on 16 vCPUs (AMD EPYC, Intel Xeon).", "optB88-vdW single points on 3 structures in the DFT code, with a search for lower electronic states, 2 runs (105 atoms): 900 to 1,973 s each on 16 vCPUs (AMD EPYC, Intel Xeon).", "RPBE single points on 3 structures in the DFT code, with a search for lower electronic states, 2 runs (105 atoms): 936 to 1,574 s each on 16 vCPUs (AMD EPYC, Intel Xeon).", "r²SCAN+rVV10 force constants by finite differences in the DFT code, 12 runs (96 to 105 atoms): 409 to 4,320 s each on 16 vCPUs (AMD EPYC, Intel Xeon).", "r²SCAN+rVV10 force constants by finite differences in the DFT code (9 atoms): 192 s on 8 vCPUs (AMD EPYC)."]}